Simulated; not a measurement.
{"formula": "Th3MoN6", "space_group": "Cmc2_1", "property": "orbital make-up of the electronic states", "method": {"name": "r²SCAN, with Löwdin's projections of the states", "program": "our DFT code", "known_error": "In our tests on 61 crystals, our DFT code and VASP agreed within 0.05 eV on a centre and 1 point on a share nine times in ten, but another choice of orbitals often changes a share by 10 to 60% of itself, and typically moves a centre by 0.1 eV, or by 0.3 for an early metal's d and 0.7 for a metal's p."}, "notes": ["Our DFT code projects the states on free atoms' orbitals, made orthogonal by Löwdin's method, and our own script averages over energy, so counts and shares are approximate.", "A shell's centre is the mean energy of the middle 80% of its filled states, over all its element's atoms, and its marks are the means around their 10% and 90% points. Its count includes its share of the bonds, so a formally empty shell has one too.", "What a shell has below the lowest energy that is counted, as in the 2s bands of N, O and F, is left out, so its count can be short.", "Energies are from the valence-band top, and states are counted down to −12 eV. A shell may have gaps between its marks, so its centre is a mean and needn't be a level. Weight in a distant band can pull a mark far out, and the centre too.", "The shares of the highest filled and the lowest empty state are means over any states that are degenerate with them. Those within 0.3 eV can differ, since a flatter band nearby can outweigh that state.", "In reality the 5f states of Th are much changed by spin–orbit coupling and by correlation, which are left out, so their figures are only a rough guide.", "The rest of the states lies in shells that aren't named, such as most elements' outer s, or in no orbital, as between the atoms. Most metals' empty p shells aren't projected on, so their neighbours' counts and shares take in part of that weight.", "The d shell of Th is wide enough to take in part of the neighbours' states, so its weight in the filled states can be too high.", "The f shell of Th is empty in the free atom, so its count is mixed in from other states, and its weight in the filled states depends much on the projection.", "r²SCAN puts the empty f levels of Th too low, so their share of the lowest empty states can be too high.", "These states are calculated without spin–orbit coupling, which would split Th 5f and Th 6d.", "The remaining notes are on the crystal's structure and ground state.", "The gap in r²SCAN is typically 20 to 30% too narrow, by our tests."], "structure": {"cell": {"a": 9.407, "b": 11.935, "c": 5.736}, "sites": [["Th", "4a", 0, 0.1018, 0], ["Th", "8b", 0.2001, 0.3956, 0.0258], ["Mo", "4a", 0, 0.3054, 0.5679], ["N", "4a", 0, 0.2899, 0.239], ["N", "4a", 0, 0.4494, 0.6855], ["N", "8b", 0.1511, 0.2411, 0.7251], ["N", "8b", 0.1594, 0.008, 0.267]], "relaxed_in": "r²SCAN", "starting_structure": "a calculated one from the Open Quantum Materials Database"}, "values": {"filled_shells": {"Th 6d": {"electrons_per_atom": 1.7, "centre_eV": -2.58, "lower_mark_eV": -6.7, "upper_mark_eV": -1.1}, "Th 5f": {"electrons_per_atom": 0.6, "centre_eV": -1.36, "lower_mark_eV": -4.6, "upper_mark_eV": -0.4}, "Mo 4d": {"electrons_per_atom": 3.8, "centre_eV": -3.76, "lower_mark_eV": -4.4, "upper_mark_eV": -2.1}, "N 2p": {"electrons_per_atom": 3.9, "centre_eV": -2.06, "lower_mark_eV": -4.0, "upper_mark_eV": -0.6}}, "shares_within_0.3_eV_of_the_valence_band_top_percent": {"N 2p": 76, "Th 5f": 14, "Th 6d": 4, "Mo 4d": 1, "the rest": 5}, "shares_within_0.3_eV_of_the_conduction_band_bottom_percent": {"Mo 4d": 34, "Th 6d": 24, "Th 5f": 19, "N 2p": 17, "the rest": 6}, "shares_of_the_highest_filled_state_percent": {"N 2p": 75, "Th 5f": 15, "Th 6d": 4, "Mo 4d": 1, "the rest": 4}, "shares_of_the_lowest_empty_state_percent": {"Th 6d": 37, "Th 5f": 20, "Mo 4d": 20, "N 2p": 14, "the rest": 9}}, "ground_state": {"method": "r²SCAN", "program": "our DFT code", "energy_above_hull_meV_per_atom": 0, "magnetic_order": "none"}, "run_times": {"this_property": ["Our DFT code, r²SCAN single point with density of states (20 atoms, 80 k-points, 640-point k-mesh for the density of states): 2.7 min on 16 vCPUs (Intel Xeon)."]}}